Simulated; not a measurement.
{"subject": "Diffusion of one Ta adatom on Ti(0001) under 3% of biaxial tension", "series": ["Adatoms on Ti(0001) under 3% of biaxial tension, in which the adatom changes", "Ta adatoms on Ti(0001), under strain, in which the biaxial strain changes"], "substrate": "The cell has Ti₆₄ and one adatom, in 11.95 × 11.95 Å at 60°, and is 22.2 Å high. It was cut from the hcp crystal (a = 2.901 Å in PBEsol, and r²SCAN+rVV10's c/a of 1.580), with close-packed rows along x, and its lowest 32 atoms are held. In PBEsol the slab's moments of over 0.3 μB are of both signs. The clean slab was relaxed in each semilocal method, also from one random shake, which found nothing lower by over 0.02 eV. No other reconstruction was tried, whatever the real face does.", "method": {"PBEsol": "Plane-wave PAW in the DFT code, with a cutoff of 420 eV (the middle of a smooth one), 3 × 3 k-points centred on Γ, Gaussian smearing of 0.15 eV extrapolated to zero, and a dipole correction. Spin is collinear, with a free moment. Each site and saddle is converged to 0.03 eV/Å on DFT's own forces, and each saddle's DFT curvature along its path is negative or nearly zero, unless a doubt says otherwise. Forces had an SCF tolerance of 1e-6 eV an atom, which is looser than the default. Each energy had the default, and the program's search for lower electronic states. In a magnetic slab that search keeps the order of the slab's moments.", "r²SCAN+rVV10": "Converged in the same way at its own lattice constant (+0.9%), with a cutoff of 450 eV. PBEsol's points didn't give its barriers, so it had a search of its own, from those paths.", "RPBE": "Converged in the same way at its own lattice constant (+2.3%), with a cutoff of 420 eV. PBEsol's points didn't give its barriers, so it had a search of its own, from those paths.", "search": "The learned potential PET-MAD-S v1.6.0, corrected to this case's 85 PBEsol points, proposed the structures. From 6 unlike places it found 1 site and traced 2 paths between sites, and 2 exchanges with one surface atom, of which DFT followed the lowest if it came within about 0.6 eV of the hops. Every energy here is DFT's, but which sites a saddle joins, and the stability of each point in other directions, rest on that corrected potential.", "left_out": "The energies have no zero-point or thermal part, and no spin–orbit coupling. The cell is neutral, and the surface has no defects but those named."}, "known_errors": ["No measurement on a strained, capped, alloyed or partly covered metal was compared. Against 87 measured barriers on flat faces, mostly of metals, r²SCAN+rVV10's median error is 26% (0.08 eV), more often too high than too low, which misses our mark of 20%. Between cases that share an adatom or a substrate and differ by over 0.1 eV, it has the right order in 169 of 186 pairs, with a mean error of 47% of the mean difference. The measurements have errors too, and those of different laboratories sometimes differ severalfold. On the 67 that all three have, the median errors are 25% in r²SCAN+rVV10, 26% in PBEsol and 19% in RPBE.", "Against 26 measured adsorption energies of metal atoms, nearly all on metals, r²SCAN+rVV10's median error is 26% (0.53 eV; always guessing the measured median gives 15%), and it binds too strongly in 21. That misses our mark of 10%.", "A harder search from other starts, begun on another potential, was made for 24 random cases of this sort. It changed none of 31 barriers by over 0.03 eV, and 2 more had a value in only one of the searches. Rearranged structures are only met by chance, and it met one over 0.1 eV below the usual search's lowest in 1 of those cases. In one its lowest site was 1.6 eV (20%) higher.", "In 15 random cases on flat metals, two more layers with a finer k-mesh and more vacuum changed barriers by a mean of 0.01 eV (2% of their mean size) and at most 0.03 eV, and adsorption energies by a mean of 0.04 eV (1% or less of their mean size) and at most 0.14 eV. In 1 case the larger cell gave no barrier. In one more the two cells' lowest sites were unlike structures, 2.8 eV apart.", "In 11 random cases on flat metals, a wider cell changed barriers by a mean of 0.01 eV (3% of their mean size) and at most 0.07 eV, and adsorption energies by a mean of 0.04 eV (1% of their mean size) and at most 0.11 eV. In one more the two cells' lowest sites were unlike structures, 1.1 eV apart."], "meanings": "An adsorption energy is from the clean slab and the free atom, and is negative where the atom binds. A barrier for hopping is the highest saddle on the lowest route that was found from the adatom's lowest site to a copy of it, less that site's energy. A structure counts as rearranged, and not as a site, if an atom of the slab has left its place, or if the adatom lies over 2 Å below where it would touch the slab from above (by covalent radii). In an exchange the adatom takes a surface atom's place, and that atom becomes the adatom. Its barrier also counts from the lowest site.", "energies_eV": {"barrier for hopping, in the easiest direction": {"PBEsol": 0.083, "r²SCAN+rVV10": 0.043, "RPBE": 0.071}, "barrier for exchange with a surface atom": {"PBEsol": 0.31}, "adsorption energy": {"PBEsol": -6.762, "r²SCAN+rVV10": -5.842, "RPBE": -5.427}, "energy after an exchange, from the adatom's lowest site": {"PBEsol": -1.047}}, "agreement_between_methods": ["The barrier for hopping spans 0.040 eV among these 3 methods, or 61% of their mean size.", "The adsorption energy spans 1.335 eV among these 3 methods, or 22% of their mean size.", "They agree on the sign of each energy that more than one of them gives."], "rates_per_second": {"about": "At 25, 100, 250 and 400 °C, for crossing one copy of that saddle from the site that its barrier counts from, by transition-state theory with no tunnelling or recrossing. The prefactors haven't been checked against measurements, and an error of 0.1 eV in a barrier changes a rate 49-fold at 25 °C and 5.6-fold at 400 °C.", "hopping, in the easiest direction": {"prefactor": "6.2e12, 7.8e12, 1.1e13, 1.4e13 (assumed to be kT/h, so these rates may be tenfold off or more)", "note": "The barrier is under 3 kT from 25 °C in r²SCAN+rVV10 and RPBE, and from 100 °C in PBEsol. The motion is then no longer by separate hops, and the rate is only a scale.", "PBEsol": "2.5e11, 5.9e11, 1.7e12, 3.4e12", "r²SCAN+rVV10": "1.2e12, 2.0e12, 4.2e12, 6.7e12", "RPBE": "3.9e11, 8.5e11, 2.3e12, 4.1e12", "fastest_over_slowest": "4.7, 3.5, 2.4, 2"}, "exchange with a surface atom": {"prefactor": "6.2e12, 7.8e12, 1.1e13, 1.4e13 (assumed to be kT/h, so these rates may be tenfold off or more)", "PBEsol": "3.6e7, 5.1e8, 1.1e10, 6.7e10"}}, "routes_in_PBEsol": {"barrier for hopping, in the easiest direction": "Routes of this height span the whole plane. On the corrected potential one of them has 2 moves, of 1.3 and 1.7 Å, and advances by (-1.5, 2.6) Å.", "barrier for exchange with a surface atom": "On the corrected potential the Ti atom that is pushed out ends 1.9 Å from where the adatom was."}, "sites_and_saddles_in_PBEsol": {"lowest site": {"place": "0.8 Å from an fcc hollow (above no atom of the second layer)", "nearest_neighbours_A": "1 Ti at 2.36, 1 Ti at 2.67, 1 Ti at 2.68", "height_over_the_clean_slab's_outermost_atom_A": 1.66, "most_displaced_atom_of_the_slab": "Ti, by 0.43 Å", "adatom's_Hirshfeld_moment_muB_along_the_top_layer's": 0.22, "change_in_the_work_function_eV": -0.24, "atoms_around_the_adatom_A": "Ta 0.00 0.00 0.00; Ti -1.02 0.61 -2.03; Ti 0.65 -1.94 -1.71; Ti 2.02 0.43 -1.71; Ti -2.10 -1.89 -1.51; Ti 0.61 2.80 -1.51; Ti -0.81 -1.29 -3.90"}, "saddle of the hop": {"energy_over_the_lowest_site_eV": 0.083, "place": "0.7 Å from a bridge", "nearest_neighbours_A": "1 Ti at 2.38, 1 Ti at 2.66, 1 Ti at 2.72", "height_over_the_clean_slab's_outermost_atom_A": 1.58, "most_displaced_atom_of_the_slab": "Ti, by 0.54 Å", "adatom's_Hirshfeld_moment_muB_along_the_top_layer's": -0.16, "change_in_the_work_function_eV": -0.22, "adatom's_rough_share_of_the_motion_along_the_path": 0.32, "atoms_around_the_adatom_A": "Ta 0.00 0.00 0.00; Ti -0.92 -0.75 -2.06; Ti 0.82 1.97 -1.59; Ti 2.17 -0.48 -1.56; Ti -1.95 1.77 -1.45; Ti 0.68 -2.92 -1.42; Ti 0.79 0.36 -3.80; Ti -3.73 -0.53 -1.51"}, "saddle of the exchange": {"energy_over_the_lowest_site_eV": 0.31, "nearest_neighbours_A": "1 Ti at 2.46, 1 Ti at 2.49, 1 Ti at 2.59, 1 Ti at 2.69, 1 Ti at 2.83", "height_over_the_clean_slab's_outermost_atom_A": 1.12, "most_displaced_atom_of_the_slab": "Ti, by 0.81 Å", "adatom's_Hirshfeld_moment_muB_along_the_top_layer's": 0.0, "change_in_the_work_function_eV": -0.07, "adatom's_rough_share_of_the_motion_along_the_path": 0.39, "atoms_around_the_adatom_A": "Ta 0.00 0.00 0.00; Ti -1.39 -1.49 -1.37; Ti 0.87 2.08 -1.05; Ti 2.23 -0.83 -1.00; Ti -1.98 1.39 -1.16; Ti 0.43 -0.01 -2.80; Ti 0.67 -3.42 -1.03; Ti -2.51 -0.07 -3.32"}, "end of the exchange": {"energy_over_the_lowest_site_eV": -1.047, "nearest_neighbours_A": "1 Ti at 2.45, 1 Ti at 2.63, 2 Ti at 2.69, 2 Ti at 2.83", "height_over_the_clean_slab's_outermost_atom_A": -0.29, "most_displaced_atom_of_the_slab": "Ti, by 2.16 Å, with its neighbours 1 Ta at 2.45, 1 Ti at 2.73, 1 Ti at 2.74 Å", "place": "in the place of the atom that it pushed out", "adatom's_Hirshfeld_moment_muB_along_the_top_layer's": 0.1, "change_in_the_work_function_eV": -0.4, "atoms_around_the_adatom_A": "Ta 0.00 0.00 0.00; Ti -1.07 -0.62 2.12; Ti 1.62 0.93 -1.86; Ti -1.67 0.86 -1.93; Ti -0.09 -1.87 -1.93; Ti 1.24 -2.51 0.43; Ti -1.55 2.33 0.43; Ti 2.95 -0.02 0.39; Ti 1.46 2.56 0.39; Ti -3.00 -0.10 0.25; Ti -1.59 -2.55 0.25; Ti -0.10 3.26 -1.75; Ti 2.77 -1.72 -1.74; Ti -3.10 -1.79 -1.86; Ti -0.08 -0.05 -4.13"}}, "in_the_other_searches": {"r²SCAN+rVV10": {"lowest site": {"place": "a bridge", "nearest_neighbours_A": "1 Ti at 2.50, 1 Ti at 2.51, 1 Ti at 2.93, 1 Ti at 3.00", "size_of_the_adatom's_moment_muB": 1.51}, "saddle of the easiest hop": {"place": "0.8 Å from an hcp hollow (above an atom of the second layer)", "nearest_neighbours_A": "1 Ti at 2.38, 1 Ti at 2.75, 1 Ti at 2.76", "size_of_the_adatom's_moment_muB": 1.49}}, "RPBE": {"lowest site": {"place": "a bridge", "nearest_neighbours_A": "2 Ti at 2.54, 1 Ti at 2.88", "size_of_the_adatom's_moment_muB": 1.27}, "saddle of the easiest hop": {"place": "0.7 Å from an hcp hollow (above an atom of the second layer)", "nearest_neighbours_A": "1 Ti at 2.44, 2 Ti at 2.74", "size_of_the_adatom's_moment_muB": 1.26}}}, "clean_surface": {"work_function_eV": {"PBEsol": 4.32, "r²SCAN+rVV10": 3.99, "RPBE": 3.9}, "top_layer's_d_band_centre_from_the_Fermi_level_eV": {"PBEsol": {"Ti": 1.0}}, "largest_Hirshfeld_moment_of_an_atom_muB": {"PBEsol": 0.96, "r²SCAN+rVV10": 1.79, "RPBE": 1.29}}, "free_atom": {"moment_muB": {"PBEsol": 3.0, "r²SCAN+rVV10": 3.0, "RPBE": 3.0}}, "notes_on_the_results": {"doubts": ["The methods give the adatom unlike spins at its lowest site, with 0.2 μB in PBEsol, 1.5 μB in r²SCAN+rVV10 and 1.3 μB in RPBE."]}, "run_times": ["r²SCAN+rVV10 relaxation of a bulk metal in the DFT code (2 atoms): 12 s on 8 vCPUs (AMD EPYC).", "r²SCAN+rVV10 relaxation of a clean slab (64 atoms): 1,279 s on 16 vCPUs (AMD EPYC).", "PBEsol relaxation of a bulk metal in the DFT code (2 atoms): 9 s on 8 vCPUs (AMD EPYC).", "PBEsol relaxation of a clean slab, 2 runs (64 atoms): 198 to 761 s each on 16 vCPUs (Intel Xeon).", "search for sites and paths on the learned potential PET-MAD-S v1.6.0 (65 atoms): 667 s on 8 vCPUs (AMD EPYC).", "PBEsol single points that steer the search in the DFT code, 13 runs (65 atoms): 24 to 42 s each on one H100.", "search for sites and paths on the learned potential PET-MAD-S v1.6.0, corrected to the DFT points so far, 12 runs (65 atoms): 62 to 836 s each on 8 vCPUs (AMD EPYC, Intel Xeon).", "PBEsol points that settle a minimum, and its search for lower states, in the DFT code, 3 runs (65 atoms): 64 to 103 s each on one H100.", "PBEsol points that settle a saddle, and its search for lower states, in the DFT code, 9 runs (65 atoms): 73 to 161 s each on one H100.", "PBEsol single point of a clean slab, with the search for lower states, in the DFT code (64 atoms): 984 s on 16 vCPUs (AMD EPYC 9755).", "PBEsol states of a free atom in the DFT code (1 atoms): 16 s on 8 vCPUs (AMD EPYC).", "r²SCAN+rVV10 single point of a clean slab, with the search for lower states, in the DFT code (64 atoms): 463 s on 16 vCPUs (AMD EPYC).", "r²SCAN+rVV10 states of a free atom in the DFT code (1 atoms): 49 s on 8 vCPUs (AMD EPYC).", "r²SCAN+rVV10 points that settle a minimum, and its search for lower states, in the DFT code, 2 runs (65 atoms): 43 to 92 s each on one H100.", "r²SCAN+rVV10 points that settle a saddle, and its search for lower states, in the DFT code, 6 runs (65 atoms): 65 to 139 s each on one H100.", "r²SCAN+rVV10 single points that steer the search in the DFT code, 2 runs (65 atoms): 31 to 39 s each on one H100.", "RPBE relaxation of a bulk metal in the DFT code (2 atoms): 9 s on 8 vCPUs (AMD EPYC).", "RPBE relaxation of a clean slab, 2 runs (64 atoms): 195 to 349 s each on 16 vCPUs (AMD EPYC, AMD EPYC 9755).", "RPBE single point of a clean slab, with the search for lower states, in the DFT code (64 atoms): 366 s on 16 vCPUs (AMD EPYC).", "RPBE states of a free atom in the DFT code (1 atoms): 17 s on 8 vCPUs (AMD EPYC).", "RPBE points that settle a minimum, and its search for lower states, in the DFT code, 3 runs (65 atoms): 37 to 71 s each on one H100.", "RPBE points that settle a saddle, and its search for lower states, in the DFT code, 6 runs (65 atoms): 63 to 129 s each on one H100.", "RPBE single points that steer the search in the DFT code, 3 runs (65 atoms): 24 to 30 s each on one H100."]}